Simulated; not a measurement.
{"what": "The passage of one Co atom through monolayer GaS with no defect.", "series": ["Metals through monolayer GaS with no defect (the metal changes)", "Co through openings in monolayer GaS (the opening changes)", "Co through sheets with no defect (the sheet changes)"], "method": "Plane-wave PAW DFT in our DFT code, with a smooth cutoff about 510 eV, Gaussian smearing of 0.01 eV, a dipole correction and a search for lower electronic states at each minimum and top. Structures, and every value that names no other method, are from r²SCAN+rVV10 on Γ alone, at its own lattice constant. The values of HSE06+rVV10, rev-vdW-DF2, RPBE are single points at those structures, and not their own minima or saddles. HSE06's rVV10 has our DFT code's own fitted damping. RPBE has no dispersion. Each value under energies includes the change that r²SCAN+rVV10 gave on a Γ-centred 3×3 k-mesh. The periodic cell is neutral, with one guest, and the sheet free-standing, with no substrate, metal film or field. Energies are static, with no zero-point or thermal terms, and with collinear spin and no spin–orbit coupling.", "search": "The learned potential PET-MAD-S 1.6 proposed the structures: it dropped the atom on up to ten spots of each face (or of one, where they're alike) and put it at 16 random places in the sheet, all within 2.7 Å of the cell's middle, and relaxed 3 ways through, of which 2 had their minima relaxed in DFT. The minima and tops given here were then relaxed in r²SCAN+rVV10, with every atom free and the cell fixed, the tops by a climbing elastic band. The atom was also dropped on any of the usual sites that those lacked in r²SCAN+rVV10 itself. The path is the lowest over all those hops, which may be joined through copies by symmetry. Hops that looked far lower than the highest weren't climbed. No search was made for a path on which one of the sheet's atoms goes on in the guest's place, so a lower route may exist. Bands were split at their relaxed dips, which then count as stops.", "lab_check": "The barriers are unchecked, as we found no measured one for a metal's passage through a known opening. Against related measurements, mostly on supported sheets or bulk crystals, r²SCAN+rVV10 missed two of our marks. Taking a top under the free atom's energy plus 0.3 eV as passable, it gave 4 of 5 reported outcomes (3 of them inferred with DFT's help), but not the only one that was blocked, Au at bilayer silica. For K on graphene it gave a binding 46% (0.46 eV) stronger, and a height just over 7% lower, than those on graphite, against marks of 25% and 7%. It met our marks on 6 bond lengths in graphene's holes (1.2% off on average; 4 are EXAFS fits of N-doped carbon powders) and on adatoms' sites and magnetism (5 of 6 right, but not Co's site).", "known_errors": "The search can miss a lower path or minimum. A second one, with other random starts and twice the effort, moved 5 of 58 random cases' barriers by over 0.1 eV: one down by 0.4 eV (53%), and four up by 8 to 14%. Another learned potential led DFT to a barrier over 0.1 eV lower in 2 of 27 (by 4 to 5%), and to such a deeper minimum in 1 of 28 (by 7% of its binding). Cells about twice as large moved 10 barriers by 0.05 eV on average (1.5% of their mean, but 45% of the smallest), and their binding energies by up to 7%, though the cases that depend most on the k-mesh weren't among them. In 4 cases VASP, on the same structures, differed by up to 0.02 eV in the barrier (at most 8%) and up to 0.13 eV in the binding energy (29% of that one).", "definitions": "A minimum counts if the guest has pulled none of the sheet's atoms from its place, or else only where no other was found. A landing is the lowest such one that an atom dropped from that side relaxed into, which can lie within the sheet, or at which the proposed paths stopped at over 2.8 Å from the middle on that side, if the way from there has the same top. A barrier is the path's top over that landing, so it leaves out the energy to get away again afterwards. The binding energy is the free atom's and the empty sheet's, less that of the deepest minimum that counts, which needn't lie on the path. A height is over the sheet's middle plane, as that lies about the atom. The solid metal is hcp Co. An atom is out of its place if it has lost over half of its bonds or, except at a landing, if the guest has taken its site. Such exchanges weren't searched for, and can lie much deeper. Where the atom slides on from such a landing, over humps of under 0.1 eV, to a minimum that still lies over 0.2 Å on its side, that is the landing instead.", "empty_sheet": {"cell": "Ga32S32", "unstrained_lattice_constant_A": 3.577, "faces_are_alike": true, "widest_straight_channel_radius_to_the_nuclei_A": 2.06, "cell_moment_muB": {"r²SCAN+rVV10": 0.0, "HSE06+rVV10": 0.0, "rev-vdW-DF2": 0.0, "RPBE": 0.0}, "highest_filled_and_lowest_empty_level_from_the_upper_vacuum_eV": {"r²SCAN+rVV10": [-6.58, -3.68], "HSE06+rVV10": [-6.94, -3.62]}}, "free_atom_moment_muB": {"r²SCAN+rVV10": 3.0, "HSE06+rVV10": 3.0, "rev-vdW-DF2": 3.0, "RPBE": 3.0}, "outcome": "From above the atom can stop at a height of 2.9 Å, but a way that never rises more than 0.1 eV above that leads on to a minimum that is 0.26 eV lower, in r²SCAN+rVV10 on the coarser k-mesh. So that minimum is taken as the landing. A trap lies on the path, out of which the atom has to climb about 1.9 eV in r²SCAN+rVV10, more than the barrier from above.", "energies": {"barrier_from_above_eV": {"r²SCAN+rVV10": 0.58, "HSE06+rVV10": 0.57, "rev-vdW-DF2": 0.6, "RPBE": 0.67}, "binding_energy_eV": {"r²SCAN+rVV10": 3.43, "HSE06+rVV10": 2.5, "rev-vdW-DF2": 3.74, "RPBE": 2.93}, "top_over_the_free_atom_eV": {"r²SCAN+rVV10": -1.49, "HSE06+rVV10": -0.57, "rev-vdW-DF2": -1.92, "RPBE": -1.06}, "top_over_the_deepest_minimum_eV": {"r²SCAN+rVV10": 1.94, "HSE06+rVV10": 1.93, "rev-vdW-DF2": 1.82, "RPBE": 1.87}, "deepest_minimum_over_the_solid_metal_eV": {"r²SCAN+rVV10": 1.46}, "top_over_the_solid_metal_eV": {"r²SCAN+rVV10": 3.4}}, "agreement": {"barrier_from_above": "The 4 functionals span 0.10 eV (17% of r²SCAN+rVV10's value), and agree on the sign.", "binding_energy": "The 4 functionals span 1.24 eV (36% of r²SCAN+rVV10's value), and agree on the sign.", "top_over_the_free_atom": "The 4 functionals span 1.35 eV (91% of r²SCAN+rVV10's value), and agree on the sign."}, "landing_from_above": {"height_A": 2.38, "nearest_neighbours_A": {"S": [2.1, 2.26, 2.35], "Ga": [2.27, 2.35]}, "guest_hirshfeld_moment_muB": 1.1, "guest_bader_charge_e": 0.31, "sheet_bonds_opened": ["Ga–S from 2.33 to 2.97 Å"], "largest_move_of_a_sheet_atom_A": 0.6, "cell_moment_muB": {"r²SCAN+rVV10": 1.0, "HSE06+rVV10": 1.0, "rev-vdW-DF2": 1.0, "RPBE": 1.0}, "highest_filled_and_lowest_empty_level_from_the_upper_vacuum_eV": {"r²SCAN+rVV10": [-5.44, -4.15], "HSE06+rVV10": [-6.03, -3.76]}}, "deepest_minimum": {"height_A": 0.0, "nearest_neighbours_A": {"Ga": [2.39, 2.39, 2.39, 2.39, 2.39, 2.39]}, "guest_hirshfeld_moment_muB": 0.94, "guest_bader_charge_e": -0.16, "largest_move_of_a_sheet_atom_A": 0.23, "cell_moment_muB": {"r²SCAN+rVV10": 1.0, "HSE06+rVV10": 1.0, "rev-vdW-DF2": 1.0, "RPBE": 1.0}, "highest_filled_and_lowest_empty_level_from_the_upper_vacuum_eV": {"r²SCAN+rVV10": [-5.61, -4.09], "HSE06+rVV10": [-6.19, -3.79]}}, "top_of_the_path": {"height_A": 1.11, "nearest_neighbours_A": {"Ga": [2.23, 2.3, 2.3], "S": [2.39, 2.4, 2.47]}, "guest_hirshfeld_moment_muB": 1.06, "guest_bader_charge_e": 0.2, "largest_move_of_a_sheet_atom_A": 0.34, "cell_moment_muB": {"r²SCAN+rVV10": 1.0, "HSE06+rVV10": 1.0, "rev-vdW-DF2": 1.0, "RPBE": 1.0}, "highest_filled_and_lowest_empty_level_from_the_upper_vacuum_eV": {"r²SCAN+rVV10": [-4.91, -4.03], "HSE06+rVV10": [-5.21, -3.88]}, "energy_of_bending_the_sheet_alone_eV": 0.82}, "path": {"about": "From above to below, in r²SCAN+rVV10, without the finer mesh. Energies count from the landing from above, and the images' include the smearing's entropy.", "steps": [{"minimum_eV": 0.0, "height_A": 2.38, "nearest_neighbours_A": {"S": [2.1, 2.26, 2.35], "Ga": [2.27, 2.35]}}, {"hop": "climbed", "top_eV": 0.59, "images_height_A": [2.38, 1.83, 1.11, 0.74, 0.46, 0.21, -0.0], "images_eV": [0.0, 0.21, 0.59, 0.49, -0.1, -0.83, -1.35], "images_cell_moment_muB": [1.0, 1.0, 1.0, 1.0, 1.0, 1.0, 1.0]}, {"minimum_eV": -1.35, "height_A": -0.0, "nearest_neighbours_A": {"Ga": [2.39, 2.39, 2.39, 2.39, 2.39, 2.39]}}, {"hop": "a copy of another by symmetry", "top_eV": 0.59, "images_height_A": [0.0, -0.21, -0.46, -0.74, -1.11, -1.83, -2.38], "images_eV": [-1.35, -0.83, -0.1, 0.49, 0.59, 0.21, 0.0], "images_cell_moment_muB": [1.0, 1.0, 1.0, 1.0, 1.0, 1.0, 1.0]}, {"minimum_eV": 0.0, "height_A": -2.38, "nearest_neighbours_A": {"S": [2.1, 2.26, 2.35], "Ga": [2.27, 2.35]}}]}, "structures": {"about": "Cartesian positions in Å, from r²SCAN+rVV10, of the guest and of 24 of the sheet's atoms about its way.", "cell": [[14.308, 0.0, 0.0], [-7.154, 12.391, 0.0], [0.0, 0.0, 19.0]], "empty": ["Ga 0.00 2.07 1.22", "Ga 0.00 2.07 -1.22", "S 1.79 1.03 2.29", "S 1.79 1.03 -2.29", "S 0.00 4.13 2.29", "S 0.00 4.13 -2.29", "Ga 1.79 -1.03 1.22", "Ga 1.79 -1.03 -1.22", "S 3.58 -2.07 2.29", "S 3.58 -2.07 -2.29", "Ga 3.58 2.07 1.22", "Ga 3.58 2.07 -1.22", "S -3.58 -2.07 2.29", "S -3.58 -2.07 -2.29", "Ga -3.58 2.07 1.22", "Ga -3.58 2.07 -1.22", "S -1.79 1.03 2.29", "S -1.79 1.03 -2.29", "Ga 0.00 -4.13 1.22", "Ga 0.00 -4.13 -1.22", "Ga -1.79 -1.03 1.22", "Ga -1.79 -1.03 -1.22", "S 0.00 -2.07 2.29", "S 0.00 -2.06 -2.29"], "landing_from_above": ["Co 0.10 -0.31 2.42", "Ga 0.03 2.14 1.23", "Ga 0.02 2.07 -1.20", "S 1.79 1.20 2.46", "S 1.78 1.05 -2.34", "S -0.01 4.21 2.30", "S 0.00 4.13 -2.29", "Ga 1.82 -0.99 1.11", "Ga 1.85 -1.03 -1.33", "S 3.54 -2.03 2.26", "S 3.62 -2.09 -2.39", "Ga 3.57 2.05 1.18", "Ga 3.57 2.06 -1.26", "S -3.62 -2.06 2.31", "S -3.57 -2.07 -2.29", "Ga -3.58 2.06 1.21", "Ga -3.56 2.06 -1.23", "S -1.76 1.12 2.38", "S -1.76 1.01 -2.25", "Ga -0.01 -4.12 1.29", "Ga 0.01 -4.11 -1.17", "Ga -1.78 -1.11 1.26", "Ga -1.78 -1.06 -1.19", "S -0.23 -2.36 2.76", "S 0.01 -2.07 -2.29"], "deepest_minimum": ["Co 0.00 -2.06 0.00", "Ga 0.00 2.06 1.22", "Ga 0.00 2.05 -1.21", "S 1.80 1.03 2.29", "S 1.80 1.03 -2.29", "S 0.00 4.13 2.29", "S 0.00 4.13 -2.29", "Ga 1.74 -1.06 1.29", "Ga 1.75 -1.06 -1.29", "S 3.58 -2.06 2.29", "S 3.58 -2.06 -2.29", "Ga 3.59 2.06 1.22", "Ga 3.59 2.06 -1.22", "S -3.58 -2.06 2.29", "S -3.58 -2.06 -2.29", "Ga -3.59 2.06 1.22", "Ga -3.59 2.06 -1.22", "S -1.80 1.03 2.29", "S -1.80 1.03 -2.29", "Ga 0.00 -4.08 1.29", "Ga 0.00 -4.08 -1.29", "Ga -1.75 -1.06 1.29", "Ga -1.75 -1.06 -1.29", "S 0.00 -2.07 2.53", "S 0.00 -2.06 -2.53"], "top_of_the_path": ["Co 0.09 -0.10 1.13", "Ga -0.01 2.19 1.05", "Ga -0.03 2.17 -1.38", "S 1.81 1.02 2.36", "S 1.77 1.05 -2.32", "S 0.01 4.11 2.29", "S -0.01 4.23 -2.47", "Ga 2.03 -1.17 1.42", "Ga 1.67 -0.92 -1.08", "S 3.74 -2.17 2.42", "S 3.50 -2.00 -2.17", "Ga 3.54 2.03 1.22", "Ga 3.55 2.07 -1.22", "S -3.64 -2.12 2.35", "S -3.58 -2.05 -2.30", "Ga -3.54 2.04 1.16", "Ga -3.57 2.07 -1.27", "S -1.78 1.02 2.28", "S -1.80 1.04 -2.38", "Ga 0.00 -4.12 1.26", "Ga -0.01 -4.11 -1.18", "Ga -1.96 -1.13 1.25", "Ga -1.78 -0.98 -1.22", "S 0.00 -2.12 2.40", "S 0.00 -2.04 -2.25"]}, "run_times": ["relaxation with r²SCAN+rVV10 in our DFT code (4 atoms): 8 s on 8 vCPUs (AMD EPYC).", "starting structures, relaxed by the learned potential PET-MAD-S 1.6 (64 atoms): 28 s on 4 vCPUs (AMD EPYC).", "r²SCAN+rVV10 relaxations in our DFT code, with searches for lower electronic states, 14 runs (64 to 65 atoms): 24 to 1,234 s each on 16 vCPUs (AMD EPYC).", "a search for resting places and paths, by the learned potential PET-MAD-S 1.6 (65 atoms): 379 s on 8 vCPUs (AMD EPYC).", "r²SCAN+rVV10 climbing elastic band in our DFT code, with a search for lower electronic states at its top, 7 runs (65 atoms): 582 to 1,339 s each on 16 vCPUs (AMD EPYC).", "single points in our DFT code, with searches for lower electronic states, by r²SCAN+rVV10, rev-vdW-DF2, RPBE, 5 runs (1 to 65 atoms): 174 to 756 s each on 16 vCPUs (AMD EPYC).", "HSE06+rVV10 single point in our DFT code, started from r²SCAN+rVV10's, with searches for lower electronic states, 2 runs (65 atoms): 34 to 44 s each on one H100.", "HSE06+rVV10 single point in our DFT code, started from r²SCAN+rVV10's, with searches for lower electronic states, 3 runs (1 to 65 atoms): 25 to 36 s each on one H200.", "single points in our DFT code, with searches for lower electronic states, by r²SCAN+rVV10 (64 atoms): 26 s on 16 vCPUs (AMD EPYC).", "r²SCAN+rVV10 relaxation of the solid metal in our DFT code (2 atoms): 12 s on 8 vCPUs (AMD EPYC)."]}